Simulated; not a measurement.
{"fragment": "Al", "formula": "Al", "face": "Rh(100)", "about": "Part of a network of reactions for the thermal atomic layer deposition of Rh on itself. The slab was cut from the crystal at rev-vdW-DF2's lattice (a = 3.811 Å), and is 7.6 Å thick, with its lowest 60% of atoms held. In rev-vdW-DF2 its surface energy is 14% above that of the lowest face that was tried, (111). In rev-vdW-DF2's tests of this slab with Cl, CO and an adatom, a finer k-mesh than the energies' moved an energy of adsorption by up to 0.01 eV (0.6%), a wider cell (where the site was the same) by 0.007 eV (0.4%), and more held layers by 0.02 eV (1.1%), where the percentages are of those energies' mean size.", "method": "Plane-wave PAW DFT. rev-vdW-DF2 made the structures and vibrations, from starts that learned potentials proposed, and r²SCAN+rVV10, optB88-vdW and RPBE are single points on those structures. optB88-vdW is close kin to rev-vdW-DF2, so their agreement shows little, and RPBE has no dispersion, so it binds large fragments too weakly. A star marks what is adsorbed. Each fragment is alone in its cell on a clean face, where a film that grows is crowded and rough. Energies are electronic, with no zero-point energy unless they say so. The slab is Rh80, with its lowest 48 atoms held, in a cell of 1.16 nm² by 22.5 Å, with a dipole correction. Its k-mesh is 2×2 shifted for structures and 3×3 for energies, which are extrapolated from a Gaussian smearing of 0.2 eV. Each energy had a search for lower electronic states. rev-vdW-DF2's also tested for a magnet, and the other methods have spin only where it found one. Free molecules and solids were relaxed in rev-vdW-DF2 too, in cells and meshes of their own, and each method has one cutoff for them and the slab. Atoms count as bonded within 1.22 times the sum of their covalent radii plus 0.1 Å, and hollows of different stacking aren't told apart. Wavenumbers are with the slab held still, so by the reduced mass the stretch of a bond to one of its atoms is too low, by up to about half where that atom is much the lighter.", "search": "The learned potential PET-MAD relaxed 32 starts, which were made by docking it at random sites. Another learned potential relaxed 48 more starts. DFT relaxed 2 of the proposed structures.", "known_errors": ["Against 9 binding energies of H, O and small molecules on Ru, Rh and Ir, derived from measurements, the mean absolute error was 0.33 eV (29% of the mean size) in rev-vdW-DF2, 0.49 (43%) in r²SCAN+rVV10, 0.33 (29%) in optB88-vdW and 0.29 (25%) in RPBE. In rev-vdW-DF2, all of them were too strong. RPBE's error is mostly that of NH₃ and two alkanes, which it binds too weakly or not at all. In rev-vdW-DF2, 7 differences between them of over 0.2 eV (0.61 on average) were 25% off, and 100% had the right sign. So rev-vdW-DF2 missed our pass mark (0.2 eV and 25%, with differences under 50% off and 85% right in sign). Trends between faces are barely tested. No measured case had a halogen, a precursor or a large ligand, or was on Mo or a compound.", "A random 75 early fragments were searched again, about three times as hard and from another seed. In rev-vdW-DF2 that found a state over 0.1 eV lower (3% of a mean formation energy) in 6 of them, by at most 0.8 eV. The larger ones among them had had about 50 to 65 starts on PET-MAD, where later ones have 112."], "formation_energy_eV": {"reaction": "Al(solid) → Al*", "rev-vdW-DF2": -1.77, "r²SCAN+rVV10": -1.83, "optB88-vdW": -1.82, "RPBE": -1.43, "range": "0.40 eV, 23% of their mean size (0.06 eV without RPBE)", "signs": "agree"}, "in_rev-vdW-DF2": {"bonded": "Al to 4 Rh", "bonds_to_the_slab_Å": {"Al1–Rh(s)": [2.46, 2.46, 2.46, 2.46]}, "bader_charge_e": 1.32, "work_function_eV": {"clean": 5.37, "with_it": 5.09}, "d_band_centre_of_the_bonded_atoms_when_clean_eV": -1.69, "largest_move_of_a_slab_atom_Å": 0.06, "wavenumbers_cm-1": "224 225 276", "structure_Å": "Al1 0.00 0.00 1.54; Rh(s) -1.38 -1.38 0.04; Rh(s) -1.38 1.38 0.04; Rh(s) 1.38 -1.38 0.04; Rh(s) 1.38 1.38 0.04"}, "run_times": ["a search for a fragment's poses with the learned potential PET-MAD (81 atoms): 53 s on 16 vCPUs (AMD EPYC).", "relaxations with a learned potential, and not DFT (81 atoms): 2 s on one shared H100.", "rev-vdW-DF2 relaxation of a slab, 3 runs (80 to 81 atoms): 59 to 117 s each on 16 vCPUs (AMD EPYC, Intel Xeon).", "rev-vdW-DF2 single point on a slab, with a search for lower electronic states, 3 runs (80 to 81 atoms): 26 to 531 s each on 16 vCPUs (AMD EPYC).", "r²SCAN+rVV10 single point on a slab, with a search for lower electronic states, 2 runs (80 to 81 atoms): 141 to 309 s each on 16 vCPUs (AMD EPYC, Intel Xeon).", "optB88-vdW single point on a slab, with a search for lower electronic states, 2 runs (80 to 81 atoms): 52 to 98 s each on 16 vCPUs (AMD EPYC, Intel Xeon).", "RPBE single point on a slab, with a search for lower electronic states, 2 runs (80 to 81 atoms): 41 to 54 s each on 16 vCPUs (AMD EPYC, Intel Xeon).", "rev-vdW-DF2 force constants of an adsorbate by finite differences in the DFT code (81 atoms): 288 s on 16 vCPUs (Intel Xeon)."]}